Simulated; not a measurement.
{"formula": "Zn2Ge2AsP3", "space_group": "C2", "property": "quasiparticle band gap", "method": {"name": "G₀W₀ from r²SCAN, without phonons or spin–orbit coupling, but for the values that name the coupling", "program": "dft", "known_error": "In our tests on 44 semiconductors without heavy atoms, none an oxide, G₀W₀ from r²SCAN missed the measured band gap by 0.15 eV on average, and was more often too wide."}, "notes": ["For the gap with spin–orbit coupling, each band edge is moved as the coupling moves it in r²SCAN.", "The DFT code gives the quasiparticle levels, and our own scripts extrapolate them in plane waves and k-points and interpolate them onto a denser mesh of k-points.", "Coordinates of k are in the reciprocal axes of the conventional cell."], "values": {"band_gap_eV": 1.88, "gap_type": "indirect", "valence_top_at": "Γ", "conduction_bottom_at": "zone-boundary point k = (0.5, 0.5, −0.5)", "least_direct_gap_eV": 1.97, "least_direct_gap_at": "Γ", "numerical_error_eV": 0.06, "quasiparticle_weight_at_valence_top": 0.77, "quasiparticle_weight_at_conduction_bottom": 0.78, "gap_between_the_same_states_in_r²SCAN_eV": 1.34, "gap_between_the_same_states_with_bare_exchange_eV": 6.8, "band_gap_with_spin_orbit_eV": 1.86, "least_direct_gap_with_spin_orbit_eV": 1.95}, "structure": {"cell": {"a": 12.142, "b": 5.493, "c": 5.511, "beta": 116.76}, "sites": [["Zn", "4c", 0.1291, 0, 0.8699], ["Ge", "4c", 0.1263, 0.5134, 0.381], ["As", "2a", 0, 0.2564, 0], ["P", "2b", 0, 0.7553, 0.5], ["P", "4c", 0.2501, 0.2594, 0.7441]], "relaxed_in": "r²SCAN", "starting_structure": "a calculated one from the Open Quantum Materials Database"}, "ground_state": {"method": "r²SCAN", "program": "dft", "energy_above_hull_meV_per_atom": 4, "band_gap_eV": 1.34, "magnetic_order": "none"}, "notes_on_the_results": {"notes": ["On 72 k-points, with the screening and the empty bands cut off at 100 eV, G₀W₀'s gap is an unconverged 1.89 eV. Extrapolating the mesh, from 32 and 72 points, changes that by +0.02 eV. Extrapolating the basis, by runs with harder PAW files and cutoffs of up to 260 eV on a coarser mesh, and by a remainder that is fitted to higher cutoffs in small cells, changes it by −0.03 eV. The numerical error is about ±0.06 eV, mostly from the basis."]}, "run_times": {"this_property": ["G₀W₀@r²SCAN quasiparticle energies with their ground state, 5 runs (8 atoms): from 9 s (4 k-points, 414 bands, 100 eV screening cutoff) to 69 s (4 k-points, 1,611 bands, 260 eV screening cutoff) on 4 vCPUs, summing to 2.8 min.", "G₀W₀@r²SCAN quasiparticle energies with their ground state (8 atoms, 72 k-points, 414 bands, 100 eV screening cutoff): 39 s on 16 vCPUs (AMD EPYC).", "r²SCAN single point with band energies (8 atoms, 60 k-points, bands at 28 k-points): 12 s on 4 vCPUs (Intel Xeon 6975P-C).", "r²SCAN+SOC single point with band energies (8 atoms, 60 k-points, with a search for the band edges over many further k-points): 66 s on 4 vCPUs (Intel Xeon Platinum 8488C).", "Together these used 27 vCPU-minutes."]}}